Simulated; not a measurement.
{"formula": "SrTe2F10", "space_group": "C2/c", "property": "point defect", "of": {"defect": "Yb on Sr's site"}, "method": {"name": "r²SCAN+rVV10 supercell at one k-point, searched from several starting structures in PBEsol, corrected for its size, and set against HSE06's band edges", "program": "VASP 6.6.1, with our DFT code for the band edges and the permittivity, and pydefect 0.10.1 for the correction", "known_error": "Levels of a 4f shell weren't checked against measurement, but in r²SCAN Eu's lay 1.1 and 2.9 eV nearer the valence band, in two crystals, than an empirical model of spectra puts them; formation energies were 0.5 eV off for Schottky and Frenkel pairs, nearly all in halides, and a like calculation of neutral oxygen vacancies was 0.8 eV off."}, "notes": ["Charges from +2 to −2 were calculated, in a supercell of 78 atoms whose images lie 9.8 Å apart. There, at one mean-value k-point, away from Γ, VASP relaxed 15 defect structures with PBEsol, and then, with r²SCAN+rVV10, the best at each charge that the defect held. A relaxation stops, often at its first step in the second functional, once it is predicted to gain under 4 meV more in the first or 8 meV in the second, and that gain is counted. One that runs out of steps may have up to 50 meV left. The size correction (after Kumagai and Oba) uses a static permittivity of 7.6 to 13.2 by axis.", "An electron that might trap itself beside it wasn't sought. Only the nearest neighbours are listed, so longer bonds may be left out.", "The remaining notes are on the crystal's structure and ground state.", "The gap of a halide in r²SCAN+rVV10 is typically 25 to 35% too narrow, by our tests."], "caution": "Some of these results are doubtful; see the notes after them.", "structure": {"cell": {"a": 16.938, "b": 4.642, "c": 9.758, "beta": 110.91}, "sites": [["Sr", "4e", 0, 0.0509, 0.25], ["Te", "8f", 0.1578, 0.4648, 0.5598], ["F", "8f", 0.0587, 0.251, 0.5502], ["F", "8f", 0.0692, 0.4181, 0.8636], ["F", "8f", 0.1055, 0.2657, 0.1567], ["F", "8f", 0.1653, 0.1006, 0.4532], ["F", "8f", 0.2019, 0.2629, 0.7459]], "relaxed_in": "r²SCAN+rVV10", "starting_structure": "a calculated one from the Open Quantum Materials Database"}, "values": {"stable_charges": null, "transition_levels": null, "formation_energy_with_fermi_level_at_valence_band_top_eV": null, "formation_energy_with_fermi_level_in_mid_gap_eV": null}, "ground_state": {"method": "r²SCAN+rVV10", "program": "our DFT code", "energy_above_hull_meV_per_atom": 0, "magnetic_order": "none"}, "notes_on_the_results": {"notes": ["The band edges are HSE06's, by our DFT code, 6.6 eV apart. Aligned by the mean electrostatic potential, HSE06's valence-band top lies 0.64 eV below r²SCAN+rVV10's, and its conduction-band bottom 0.41 eV above r²SCAN+rVV10's, whose gap is 5.51 eV with the supercell's settings. These values leave out spin–orbit coupling, which narrows the ground state's gap by 0.10 eV. Unless it is said below, a deep level stays put while those edges move, so its depth changes by that edge's shift.", "The defect's levels aren't settled, since at a charge of +2, +1 and −1 a run didn't finish or didn't settle, and at a charge of −2 the whole cell rearranged. Started from the same rearrangement, the perfect supercell gains nothing that matters in PBEsol, so the rearrangement is the defect's own, and reaches too far for this cell.", "The study goes on without counting those runs of the defect, so none of the numbers below is settled. That leaves no calculated state at a charge of +2, −1 and −2, though one there may be stable. It may lie far lower, so any formation energy below may be far too high, and any charge beyond those that were calculated is a guess. As the Fermi level rises through the gap, the defect's charge goes from +1 to 0. (+1/0) lies 5.71 eV above the valence-band top and 0.84 eV below the conduction-band bottom: its hole traps itself on a single Yb (one with 12 F neighbours). That comes from the closed shell's own orbital, counted from the band edge, which avoids the self-interaction that spreads such a carrier. This level moves with that edge, so HSE06's shift is no part of its depth.", "At a charge of 0, it has 12 F at 2.34 to 2.92 Å, where Sr had 12 F at 2.49 to 2.89 Å. At a charge of +1 the defect has the trapped hole. 99% of its orbital is on one Yb. The Yb's 12 bonds to F, of 2.34 to 2.92 Å, change by between −0.10 and +0.08 Å.", "Formation energy, not settled: −0.70 eV with the Fermi level in mid-gap (−3.98 eV at the valence-band top and 1.74 eV at the conduction-band bottom), under the conditions of growth that favour the defect most, with chemical potentials, counted from the elements at 0 K, of −8.25 eV for Yb and −7.65 eV for Sr, in equilibrium with elemental Te, solid TeF₄ from the Materials Project and solid YbF₃ from the Materials Project. Where the energy is below zero, the defect would form until it had moved the Fermi level.", "At a charge of +1 the defect can capture an electron from the conduction-band bottom, which frees 0.84 eV. Its luminescence isn't settled, since its levels aren't, so these numbers are only for information. The atoms then move, by 1.5 amu^½ Å in mass-weighted distance, and give 0.50 eV to phonons, so the emission peaks at 0.34 eV. Of that relaxation, 0.42 eV is the correction for the cell's size, mostly for the ions' polarisation beyond it. The motion and its forces are only those within the cell. They relax too little within the cell for the phonons' energy to be told from noise, but by a classical estimate the band is 0.38 eV wide at half its height at 300 K. As it came, that energy is 62 meV, for a Huang–Rhys factor of 8.0, which is only for information. The two states' parabolas cross 0.06 eV up, which is the classical barrier to capture without light. Any error in HSE06's gap passes into these energies.", "At a charge of +2, +1, 0, −1 and −2 at least one starting structure didn't settle, or rearranged the whole cell, and is left out. Where Yb has a partly filled d or f shell, its levels are less sure, since r²SCAN misplaces such a shell. Spin–orbit coupling is left out, though it is strong in the f shell of Yb. Not every starting structure settled in the search for a distortion that traps a hole at a charge of 0, so a lower state at a charge of +1 may have been missed.", "These further numbers aren't settled. A state at a charge of −2 isn't counted, since the whole cell rearranged. If it is counted, then by r²SCAN+rVV10's own states, at 0 and −2, without the trapped one, (0/−2) lies 1.57 eV below the conduction-band bottom."]}, "run_times": {"this_property": ["Our DFT code, r²SCAN single point (26 atoms, 36 k-points): 19 s on 4 vCPUs (AMD EPYC).", "Our DFT code, r²SCAN single point (26 atoms, 108 k-points): 11 s on 16 vCPUs (AMD EPYC).", "Our DFT code, r²SCAN single point with band energies, 3 runs (26 atoms, 36 k-points): from 8 s (bands at 15 k-points) to 17 s (bands at 33 k-points) on 16 vCPUs (AMD EPYC), summing to 38 s.", "Our DFT code, HSE06 single point with band energies (26 atoms, 16 k-points, bands at 4 k-points): 89 s on 16 vCPUs (AMD EPYC).", "Our DFT code, r²SCAN single point with band energies (26 atoms, 60 k-points, bands at 4 k-points): 8 s on 16 vCPUs (AMD EPYC).", "Our DFT code, r²SCAN DFPT Γ-point phonons, permittivity and Born charges with their ground state (26 atoms, 36 k-points, further k-points of its own for the field's response): 61 s on 16 vCPUs (AMD EPYC).", "pydefect, finite-size charge corrections, 10 runs: 2 to 5 s each on 4 vCPUs (Intel Xeon), summing to 29 s.", "Its runs, timed or not, include those on the perfect crystal, and any on an element, but not those behind its hull of competing phases."]}}